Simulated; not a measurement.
{"material": "amorphous B₂Hf₂O₇ on InAs", "family": "amorphous insulators on silicon, germanium and other cubic channels", "design": {"channel": "InAs", "host": "B", "guest": "Hf", "share": 0.5, "nitrogen": 0}, "what": "one cell of amorphous B₂Hf₂O₇", "formula": "Hf20B20O70", "method": "Quenched from the melt with the learned potential PET-MAD, which also gave the vibrations, and relaxed with its cell in r²SCAN (our DFT code). The gap with vibrations is from one snapshot, so its difference from the gap at rest is noisy. A gap is at Γ. It passes over one filled level for every 20 anions, and up to as many empty ones that are spread over fewer than ten atoms. The optical permittivity is from r²SCAN in VASP.", "check_against_measurements": {"summary": "This method failed its check, against internal photoemission from one group on 12 channels and photoemission from seven groups on silicon. Between channels, a change in the insulator's conduction edge over the channel's valence edge was 0.68 eV off (root mean square), where 0.5 was allowed and predicting no change gives 0.70. A change of insulator was 0.69 eV off for electrons, against 0.64, and 0.87 for holes, against 0.92. Without silica, both were about twice as far off as predicting no change. Against internal photoemission, the conduction edges of insulators other than silica lay 0.5 eV too low on silicon, on average, and 0.5 eV too high on germanium. Barriers for holes were 0.7 eV too high on average, and Al₂O₃'s and HfO₂'s on silicon 0.9 to 2.3 eV too high. Nine of the alloy channels weren't compared, SiGe among them. The channel's gap, which the barrier for electrons subtracts, is unchecked, as are the density, the permittivity and the bonds.", "properties": {}}, "caveats": ["By our own rule, a cell is partly crystallised if its cations' strongest Bragg peak is over half a perfect crystal's. Glassy ones have 0.15 to 0.4 of it, and some lie between.", "The hybrid's gaps of these glasses can miss those of real films by about 2 eV either way. Silica's is 9.9 eV against a measured 8.9 (Afanas'ev and Stesmans, 2000)."], "quench_ps": 13.8, "partly_crystallised": false, "density_g_cm3": 5.319, "optical_permittivity_zz": 2.971, "gap_ev": {"r2scan": 4.999, "hse06": 6.105, "dielectric_dependent_pbe0": 7.705, "dielectric_dependent_pbe0_with_vibrations": 7.48}, "cations": {"B": {"anions_around": 3.05, "median_bond_angstrom": 1.374}, "Hf": {"anions_around": 6.0, "median_bond_angstrom": 2.09}}, "largest_force_left_ev_angstrom": 0.016, "structure_from_learned_potential": {"lattice_angstrom": [[11.58, 0.0, 0.0], [0.0, 11.58, 0.0], [0.0, 0.0, 11.58]], "sites_fractional": [["B", 0.9831, 0.3865, 0.5763], ["O", 0.0684, 0.2709, 0.0354], ["O", 0.6863, 0.9958, 0.3895], ["Hf", 0.4676, 0.2139, 0.4337], ["O", 0.2125, 0.5975, 0.7741], ["Hf", 0.7786, 0.0645, 0.7699], ["O", 0.4795, 0.1023, 0.5747], ["O", 0.3451, 0.4635, 0.0774], ["Hf", 0.7792, 0.5896, 0.7861], ["O", 0.9292, 0.6531, 0.3609], ["O", 0.6072, 0.4795, 0.4784], ["O", 0.343, 0.3793, 0.8336], ["O", 0.4736, 0.9374, 0.7092], ["Hf", 0.0489, 0.5446, 0.7973], ["O", 0.589, 0.6733, 0.6394], ["B", 0.5345, 0.9653, 0.808], ["O", 0.3214, 0.3028, 0.3074], ["Hf", 0.761, 0.1614, 0.3799], ["O", 0.2483, 0.4164, 0.6248], ["O", 0.7874, 0.7225, 0.0834], ["Hf", 0.03, 0.2078, 0.2104], ["O", 0.2491, 0.1985, 0.9617], ["O", 0.361, 0.7477, 0.6376], ["Hf", 0.9528, 0.6573, 0.5511], ["O", 0.4776, 0.3582, 0.5728], ["B", 0.9524, 0.762, 0.324], ["O", 0.9004, 0.5209, 0.901], ["B", 0.9938, 0.9197, 0.3086], ["O", 0.6075, 0.3597, 0.1121], ["Hf", 0.2677, 0.5828, 0.6053], ["O", 0.5363, 0.8734, 0.8826], ["O", 0.0244, 0.3929, 0.2134], ["Hf", 0.0352, 0.1273, 0.486], ["B", 0.9125, 0.0693, 0.0122], ["Hf", 0.3434, 0.2905, 0.6879], ["O", 0.0251, 0.0303, 0.3215], ["B", 0.7951, 0.608, 0.1007], ["B", 0.4929, 0.467, 0.5197], ["O", 0.9951, 0.4353, 0.6828], ["O", 0.4133, 0.546, 0.5134], ["O", 0.6854, 0.147, 0.2224], ["O", 0.6525, 0.2389, 0.4846], ["B", 0.3655, 0.1855, 0.9817], ["O", 0.5233, 0.2503, 0.7536], ["O", 0.8871, 0.5506, 0.1515], ["Hf", 0.9784, 0.4289, 0.0425], ["B", 0.414, 0.7599, 0.334], ["O", 0.1346, 0.2245, 0.3664], ["O", 0.5363, 0.3548, 0.3338], ["O", 0.2998, 0.2233, 0.4892], ["B", 0.3688, 0.8095, 0.535], ["B", 0.2482, 0.2538, 0.3863], ["O", 0.4798, 0.851, 0.3045], ["B", 0.6239, 0.4741, 0.1178], ["O", 0.734, 0.9415, 0.6614], ["O", 0.9442, 0.6651, 0.735], ["B", 0.6268, 0.4219, 0.3746], ["O", 0.4298, 0.1406, 0.8951], ["O", 0.9423, 0.0249, 0.7697], ["O", 0.4682, 0.1052, 0.3092], ["O", 0.0564, 0.8162, 0.2935], ["Hf", 0.576, 0.9849, 0.259], ["Hf", 0.9006, 0.4559, 0.3179], ["O", 0.7799, 0.6225, 0.6042], ["O", 0.7707, 0.2117, 0.6957], ["O", 0.909, 0.1117, 0.1223], ["O", 0.7305, 0.4355, 0.3211], ["O", 0.1195, 0.6296, 0.5469], ["Hf", 0.4291, 0.3561, 0.1771], ["B", 0.6829, 0.685, 0.5693], ["O", 0.9462, 0.4617, 0.4875], ["O", 0.4144, 0.219, 0.0833], ["O", 0.6218, 0.2247, 0.9324], ["O", 0.6974, 0.4513, 0.7409], ["O", 0.3481, 0.7518, 0.434], ["Hf", 0.4977, 0.7385, 0.7639], ["O", 0.1415, 0.013, 0.8062], ["B", 0.4875, 0.6371, 0.1806], ["B", 0.0308, 0.0178, 0.8446], ["O", 0.8698, 0.0716, 0.4887], ["B", 0.1686, 0.2027, 0.0452], ["O", 0.8429, 0.329, 0.0498], ["B", 0.5405, 0.1791, 0.8575], ["O", 0.8087, 0.083, 0.9528], ["O", 0.6001, 0.0604, 0.8183], ["O", 0.1231, 0.0438, 0.6001], ["O", 0.1215, 0.4969, 0.9536], ["Hf", 0.7242, 0.213, 0.0635], ["O", 0.0017, 0.2738, 0.5615], ["O", 0.9358, 0.8208, 0.5387], ["Hf", 0.6469, 0.316, 0.6549], ["O", 0.4131, 0.6606, 0.2679], ["O", 0.7033, 0.5396, 0.0628], ["O", 0.8965, 0.2624, 0.3341], ["O", 0.2541, 0.1519, 0.713], ["Hf", 0.6397, 0.7907, 0.0182], ["O", 0.6335, 0.9347, 0.1041], ["O", 0.5166, 0.7099, 0.0952], ["B", 0.1733, 0.0689, 0.705], ["O", 0.4229, 0.6276, 0.8604], ["O", 0.67, 0.7019, 0.8579], ["B", 0.4501, 0.9951, 0.6025], ["O", 0.1757, 0.1456, 0.1471], ["O", 0.8812, 0.8653, 0.3245], ["O", 0.0103, 0.024, 0.9635], ["Hf", 0.3034, 0.5123, 0.9183], ["O", 0.3945, 0.9241, 0.5268], ["O", 0.691, 0.7625, 0.4835], ["Hf", 0.7897, 0.9044, 0.5059], ["O", 0.5364, 0.5271, 0.1845]]}, "structure_after_r2scan": {"lattice_angstrom": [[11.672, 0.074, -0.013], [0.074, 11.241, 0.089], [-0.013, 0.089, 11.675]], "sites_fractional": [["B", 0.9859, 0.3851, 0.5748], ["O", 0.0705, 0.2644, 0.0349], ["O", 0.6854, 0.9975, 0.393], ["Hf", 0.4657, 0.2209, 0.4361], ["O", 0.2103, 0.6013, 0.774], ["Hf", 0.7801, 0.0577, 0.7686], ["O", 0.4715, 0.1189, 0.589], ["O", 0.3475, 0.467, 0.0759], ["Hf", 0.7808, 0.5962, 0.7861], ["O", 0.925, 0.6463, 0.3585], ["O", 0.6071, 0.4855, 0.4816], ["O", 0.3375, 0.3711, 0.8393], ["O", 0.4673, 0.9441, 0.7153], ["Hf", 0.0491, 0.5474, 0.7977], ["O", 0.5931, 0.6729, 0.6417], ["B", 0.5285, 0.9706, 0.8136], ["O", 0.3171, 0.3071, 0.3021], ["Hf", 0.7608, 0.165, 0.3839], ["O", 0.2556, 0.4152, 0.6307], ["O", 0.788, 0.7308, 0.0799], ["Hf", 0.0298, 0.1998, 0.2089], ["O", 0.2491, 0.1829, 0.9634], ["O", 0.3641, 0.7529, 0.635], ["Hf", 0.9559, 0.6489, 0.5512], ["O", 0.4789, 0.3622, 0.5768], ["B", 0.9466, 0.7574, 0.3192], ["O", 0.9018, 0.5237, 0.8998], ["B", 0.987, 0.9165, 0.3027], ["O", 0.6098, 0.3586, 0.1169], ["Hf", 0.2686, 0.5862, 0.6071], ["O", 0.5264, 0.8762, 0.8883], ["O", 0.0238, 0.3901, 0.2107], ["Hf", 0.0359, 0.1226, 0.4844], ["B", 0.9142, 0.06, 0.0084], ["Hf", 0.35, 0.2831, 0.6935], ["O", 0.0201, 0.0286, 0.3193], ["B", 0.7935, 0.6128, 0.0999], ["B", 0.4929, 0.4732, 0.5217], ["O", 0.9968, 0.4433, 0.676], ["O", 0.412, 0.5531, 0.5119], ["O", 0.6912, 0.1492, 0.2261], ["O", 0.6519, 0.2404, 0.4878], ["B", 0.3656, 0.18, 0.9804], ["O", 0.5298, 0.2592, 0.7615], ["O", 0.8848, 0.551, 0.1489], ["Hf", 0.9793, 0.428, 0.0411], ["B", 0.414, 0.7656, 0.3345], ["O", 0.1347, 0.2205, 0.3636], ["O", 0.533, 0.3634, 0.3387], ["O", 0.2984, 0.2264, 0.4846], ["B", 0.3724, 0.8175, 0.5332], ["B", 0.2467, 0.254, 0.3816], ["O", 0.4873, 0.8532, 0.3073], ["B", 0.6219, 0.4767, 0.1209], ["O", 0.7356, 0.9319, 0.6621], ["O", 0.9453, 0.6713, 0.7327], ["B", 0.626, 0.4268, 0.3787], ["O", 0.4318, 0.1388, 0.8925], ["O", 0.9434, 0.0191, 0.7678], ["O", 0.4727, 0.1141, 0.3103], ["O", 0.0483, 0.8107, 0.2831], ["Hf", 0.5796, 0.9906, 0.2595], ["Hf", 0.9002, 0.4546, 0.3145], ["O", 0.783, 0.6188, 0.6048], ["O", 0.77, 0.2108, 0.6963], ["O", 0.9098, 0.1018, 0.1181], ["O", 0.7297, 0.4348, 0.3262], ["O", 0.1224, 0.6288, 0.5426], ["Hf", 0.4299, 0.3553, 0.1762], ["B", 0.6844, 0.6806, 0.5687], ["O", 0.9475, 0.4576, 0.4832], ["O", 0.4125, 0.2179, 0.08], ["O", 0.6201, 0.2219, 0.9419], ["O", 0.7011, 0.4533, 0.7475], ["O", 0.3467, 0.7634, 0.4323], ["Hf", 0.4999, 0.7405, 0.7634], ["O", 0.1412, 0.0034, 0.8037], ["B", 0.4817, 0.6429, 0.1803], ["B", 0.0315, 0.0097, 0.8421], ["O", 0.8703, 0.0703, 0.4906], ["B", 0.1691, 0.191, 0.0462], ["O", 0.8452, 0.3259, 0.0481], ["B", 0.5443, 0.1812, 0.8617], ["O", 0.8108, 0.0752, 0.9495], ["O", 0.6037, 0.0606, 0.8183], ["O", 0.1241, 0.0352, 0.5981], ["O", 0.1216, 0.4952, 0.9524], ["Hf", 0.7287, 0.2066, 0.0648], ["O", 0.0068, 0.2688, 0.5663], ["O", 0.9375, 0.8166, 0.5288], ["Hf", 0.6479, 0.3215, 0.6566], ["O", 0.407, 0.6664, 0.2665], ["O", 0.6989, 0.5467, 0.0667], ["O", 0.8999, 0.2596, 0.335], ["O", 0.2538, 0.1444, 0.7102], ["Hf", 0.6355, 0.7962, 0.0186], ["O", 0.6322, 0.9445, 0.1026], ["O", 0.5103, 0.7181, 0.0949], ["B", 0.1731, 0.0607, 0.7024], ["O", 0.424, 0.6227, 0.8516], ["O", 0.6698, 0.7099, 0.8582], ["B", 0.4473, 0.0048, 0.61], ["O", 0.1748, 0.1323, 0.1486], ["O", 0.8757, 0.8643, 0.3206], ["O", 0.0116, 0.0141, 0.9602], ["Hf", 0.3015, 0.5117, 0.9167], ["O", 0.4032, 0.9344, 0.5275], ["O", 0.6904, 0.7574, 0.4796], ["Hf", 0.789, 0.9005, 0.5058], ["O", 0.5337, 0.5303, 0.1855]]}, "run_times": ["r²SCAN and HSE06 on the channel's crystal in our DFT code (8 atoms): 52 s on 16 vCPUs (AMD EPYC).", "melt, quench and vibrations of the glass with PET-MAD, 6 runs (110 atoms): 899 to 1,088 s each on 4 vCPUs (Intel Xeon).", "r²SCAN relaxation of the glass in our DFT code, 6 runs (110 atoms): 247 to 1,365 s each on 16 vCPUs (AMD EPYC, Intel Xeon).", "levels of the glass in our DFT code, once with HSE06 and twice with dielectric-dependent PBE0, 6 runs (110 atoms): 320 to 625 s each on 16 vCPUs (AMD EPYC, Intel Xeon).", "melt and quench of the insulator on the channel with PET-MAD, 10 runs (265 atoms): 1,028 to 1,504 s each on 16 vCPUs (AMD EPYC).", "r²SCAN relaxation of the stack in our DFT code, 10 runs (265 atoms): 371 to 854 s each on 16 vCPUs (AMD EPYC, Intel Xeon)."]}